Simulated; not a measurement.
{"formula": "AlSiO3", "space_group": "P-31m", "property": "point defect", "of": {"defect": "O vacancy"}, "method": {"name": "r²SCAN supercell at one k-point, searched from several starting structures in PBEsol, corrected for its size, and set against HSE06's band edges", "program": "VASP 6.6.1, with our DFT code for the band edges and the permittivity, and pydefect 0.10.1 for the correction", "known_error": "Seven anion vacancies' levels were 0.6 eV from measured ones on average; formation energies were 0.5 eV off for Schottky and Frenkel pairs, nearly all in halides, and a like calculation of neutral oxygen vacancies was 0.8 eV off."}, "notes": ["Charges from +2 to −4 were calculated, in a supercell of 80 atoms whose images lie 9.9 Å apart. There, at one mean-value k-point, away from Γ, VASP relaxed 20 defect structures with PBEsol, and then, with r²SCAN, the best at each charge that the defect held. A relaxation stops, often at its first step in the second functional, once it is predicted to gain under 4 meV more in the first or 8 meV in the second, and that gain is counted. One that runs out of steps may have up to 50 meV left. The size correction (after Kumagai and Oba) uses a static permittivity of 6.7 to 6.8 by axis.", "The remaining notes are on the crystal's structure and ground state.", "The gap in r²SCAN is typically 20 to 30% too narrow, by our tests."], "caution": "Some of these results are doubtful; see the notes after them.", "structure": {"cell": {"a": 4.712, "c": 5.587}, "sites": [["Al", "2c", "1/3", "2/3", 0], ["Si", "2e", 0, 0, 0.292], ["O", "6k", 0.33, 0, 0.1871]], "relaxed_in": "r²SCAN", "starting_structure": "a calculated one from the Alexandria database"}, "values": {"host_band_gap_eV": 6.81, "stable_charges": null, "transition_levels": [{"charges": "+2/+1", "above_valence_band_eV": 1.8, "below_conduction_band_eV": 5.01}, {"charges": "+1/0", "above_valence_band_eV": 2.25, "below_conduction_band_eV": 4.57}, {"charges": "0/-1", "above_valence_band_eV": 5.85, "below_conduction_band_eV": 0.97}, {"charges": "-1/-2", "above_valence_band_eV": null, "below_conduction_band_eV": null}], "formation_energy_with_fermi_level_at_valence_band_top_eV": {"+2": -1.94, "+1": -0.14, "0": 2.11, "-1": 7.96, "-2": null}, "formation_energy_with_fermi_level_in_mid_gap_eV": 2.11, "growth_for_these_energies": {"favours_the_defect": "most", "chemical_potentials_from_elements_at_0_K_eV": {"O": -4.53}, "in_equilibrium_with": ["the phases into which the crystal would decompose, in its place", "elemental Si", "solid SiO₂ from the Materials Project"]}, "unpaired_electrons": {"+2": 0, "+1": 1, "0": 0, "-1": 1, "-2": 0}, "capture_of_a_carrier": {"charge_before": 1, "captures": "electron", "zero_phonon_line_eV": 4.57, "relaxation_energy_eV": 1.57, "mean_phonon_energy_meV": 67, "huang_rhys_factor": 23.5, "classical_barrier_to_nonradiative_capture_eV": 1.42, "emission_peak_if_radiative_eV": 2.99, "emission_width_at_300_K_eV": 0.82}}, "ground_state": {"method": "r²SCAN", "program": "our DFT code", "energy_above_hull_meV_per_atom": 82, "magnetic_order": "none"}, "notes_on_the_results": {"notes": ["Aligned by the mean electrostatic potential, HSE06's valence-band top lies 0.67 eV below r²SCAN's, and its conduction-band bottom 0.25 eV above r²SCAN's, whose gap is 5.90 eV with the supercell's settings. Unless it is said below, a deep level stays put while those edges move, so its depth changes by that edge's shift.", "At a charge of 0, its nearest Si (at first 1.66 Å away) moves about 0.15 Å inwards, and its 2 nearest Al (at first 1.89 Å away) move about 0.05 Å outwards. At a charge of −1, with one unpaired electron and 73% of the atoms' spin on two Si, two Al and one O, its nearest Si (at first 1.66 Å away) moves about 0.15 Å inwards, and its 2 nearest Al (at first 1.89 Å away) move about 0.05 Å inwards. At a charge of +1, with one unpaired electron and 42% of the atoms' spin on one Si, its nearest Si (at first 1.66 Å away) moves about 0.1 Å outwards, and its 2 nearest Al (at first 1.89 Å away) move about 0.2 Å outwards. At a charge of +2, one Si atom nearby moves 1.1 Å away from the site, and then has 3 O at 1.62 to 1.97 Å. At a charge of −3, with one unpaired electron and 60% of the atoms' spin on one Si, one Si atom nearby moves 1.8 Å, into the empty site, and then has 1 Si at 2.34 Å and 2 Al at 2.56 Å.", "These energies put the crystal 82 meV per atom above its competing phases of other formulas, so it is taken as level with them, which narrows the chemical potentials' range or fixes them.", "At a charge of +1 the defect can capture an electron from the conduction-band bottom, which frees 4.57 eV. The atoms then move, by 2.4 amu^½ Å in mass-weighted distance, and give 1.57 eV to phonons, so the emission peaks at 2.99 eV. Of that relaxation, 0.38 eV is the correction for the cell's size, mostly for the ions' polarisation beyond it. The motion and its forces are only those within the cell. By the forces that set off that motion, the phonons' mean energy is 67 meV, and so the Huang–Rhys factor is 23. That makes the band 0.76 eV wide at half its height in the cold, and 0.82 eV at 300 K. The two states' parabolas cross 1.4 eV up, which is the classical barrier to capture without light. Any error in HSE06's gap passes into these energies. Stiff modes rule the phonons' mean energy, so the Huang–Rhys factor is a lower bound. The electron is taken from its band's edge, though by this method it first traps itself in this crystal, by 1.11 eV, which would lower the zero-phonon line by as much. In our tests in GaN, this method's emission peaks were 0.15 to 0.9 eV too low.", "At a charge of −3, but for the move of the conduction-band bottom to HSE06's, electrons are bound hardly more deeply than in the perfect crystal, if at all, and may lie on the host. So that charge isn't counted. The closed shell at a charge of −2 came out unstable beside a stable open one, from whose structure it wasn't started. So a lower form or spin of it may have been missed, and its energy and levels aren't settled. Whether a charge more negative than −2 is stable isn't known, since that turns on an energy that this method can't give.", "These numbers aren't settled, and are only for information. The charges that came out stable are +2, +1, 0, −1, −3 and −4. With the Fermi level at the valence-band top, the formation energy came out at 14.76 eV at a charge of −2, 21.00 eV at −3 and 27.56 eV at −4. Counted from the valence-band top, the runs put the level (−1/−3) at 6.52 eV and the level (−3/−4) at 6.55 eV.", "O₂ is taken as no richer than at 1000 K and 1 bar, and all else is at 0 K. With the Fermi level less than 0.97 eV above the valence-band top its energy is below zero, so it would form until it had pushed the Fermi level back. No growth is in equilibrium with so unstable a crystal. Its own atoms' chemical potentials are on average 0.08 eV higher than those that are used, and one element's may be many times that, which would shift the formation energies, but not the levels.", "By this method, the last electron at a charge of −1 is bound hardly more deeply, if at all, than one that traps itself in the perfect crystal, which gains 1.11 eV with its self-interaction avoided. So it may belong or pass to the host, and that charge may not be stable. Its structure at a charge of −2 isn't described here, and may differ by bonds that are broken or made. At a charge of −3 it has in effect become Si on O's site beside a vacancy of Si. No barrier to that change was calculated, so a plain vacancy may persist, with other levels. Only the nearest neighbours are listed, so longer bonds may be left out. HSE06 often makes so wide a gap too narrow, by a few tenths of an eV or, in the widest, by over 2 eV, so levels may lie further from one edge or both than is given, and one just inside the true gap may be missed. The edges' error also passes into the formation energies of charged states, and of those with a shallow or localised carrier."]}, "run_times": {"this_property": ["Our DFT code, r²SCAN single point (10 atoms, 100 k-points): 5 s on 4 vCPUs (AMD EPYC).", "Our DFT code, HSE06 single point with band energies (10 atoms, 4×4×4 k-mesh, bands at 5 k-points): 12 s on 16 vCPUs (AMD EPYC).", "Our DFT code, r²SCAN single point with band energies (10 atoms, 6×6×6 k-mesh, bands at 4 k-points): 6 s on 4 vCPUs (AMD EPYC).", "Our DFT code, r²SCAN DFPT Γ-point phonons, permittivity and Born charges with their ground state (10 atoms, 100 k-points, further k-points of its own for the field's response): 13 s on 16 vCPUs (AMD EPYC).", "pydefect, finite-size charge corrections, 24 runs: 2 to 3 s each on 4 vCPUs (AMD EPYC), summing to 53 s.", "Its runs, timed or not, include those on the perfect crystal, and any on an element, but not those behind its hull of competing phases."]}}